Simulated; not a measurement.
{"formula": "SrCa5O6", "space_group": "C2/m", "property": "doping limits", "method": {"name": "r²SCAN supercells of the charged native defects, at one k-point, corrected for their size, and set against HSE06's band edges", "program": "VASP 6.6.1, with our DFT code for the band edges and the permittivity, and pydefect 0.10.1 for the correction", "known_error": "Where two crystals' limits differed by 0.75 eV or more, the one with the lower value had reached the higher measured carrier density in 26 of 26 p-type pairs, mostly against three oxides, and 36 of 47 n-type ones, and in wide gaps the limits can be too hopeful by 0.7 eV or more."}, "notes": ["The limits are from vacancies of Sr, Ca and O; interstitial Sr, Ca and O; the antisites O on Sr, O on Ca, Sr on O and Ca on O. Net charges are in brackets, with any spin. With its electrons paired, each is taken at its usual charges, or, if it has none, at growing charges of both signs, up to one that is too great for it, and beyond 4 only as far as its ions' full charges lead. Unpaired electrons are tried where one of those states has a level for them. A listed state needn't be the defect's stable one anywhere in the gap, and at a high charge may include carriers that the host traps beside it. The supercell has 60 atoms, and its images lie 9.7 Å apart. There, at one mean-value k-point, away from Γ, VASP relaxed 87 defect structures with PBEsol, and then, with r²SCAN, each defect's best at each charge that it held. A relaxation stops, often at its first step in the second functional, once it is predicted to gain under 4 meV more in the first or 8 meV in the second, and that gain is counted. One that runs out of steps may have up to 50 meV left. The size correction (after Kumagai and Oba) uses a static permittivity of 15.3 to 15.6 by axis.", "A limit is the Fermi level at which the first of these native defects costs nothing, and says nothing of whether a dopant dissolves or is shallow.", "The remaining notes are on the crystal's structure and ground state.", "The gap in r²SCAN is typically 20 to 30% too narrow, by our tests."], "caution": "Some of these results are doubtful; see the notes after them.", "structure": {"cell": {"a": 5.954, "b": 10.314, "c": 5.949, "beta": 109.48}, "sites": [["Sr", "2a", 0, 0, 0], ["Ca", "2d", 0, 0.5, 0.5], ["Ca", "4g", 0, 0.3334, 0], ["Ca", "4h", 0, 0.1683, 0.5], ["O", "4i", 0.2582, 0, 0.7435], ["O", "8j", 0.2433, 0.3281, 0.7462]], "relaxed_in": "r²SCAN", "starting_structure": "a calculated one from the Alexandria database"}, "values": {"host_band_gap_eV": 5.19, "p_type_limit_above_valence_band_eV": 0.06, "n_type_limit_below_conduction_band_eV": 0.01, "growth_for_these_limits": "the best for each doping", "are_only_lower_bounds": true}, "ground_state": {"method": "r²SCAN", "program": "our DFT code", "energy_above_hull_meV_per_atom": 19, "magnetic_order": "none"}, "notes_on_the_results": {"notes": ["Aligned by the mean electrostatic potential, HSE06's valence-band top lies 0.73 eV below r²SCAN's, and its conduction-band bottom 0.38 eV above r²SCAN's, whose gap is 4.09 eV with the supercell's settings. The chemical potentials are bounded by the crystal's competing phases, calculated in our DFT code with r²SCAN at 0 K, and by O₂ at 1000 K and 1 bar, with free energies from CODATA and the NIST-JANAF tables. Any lower form of its own formula is ignored. These energies put the crystal 19 meV per atom above its competing phases of other formulas, which is within the functional's error, so it is taken as level with them, which narrows the chemical potentials' range or fixes them.", "p-type limit: 0.06 eV, counted from the valence-band top into the gap. With the Fermi level there, the O vacancy (2+) costs nothing. This is with chemical potentials, counted from the elements at 0 K, of −4.85 eV for Sr, −5.34 eV for Ca and −1.10 eV for O, in equilibrium with O₂ gas at 1000 K and 1 bar, solid CaO from the Materials Project and solid SrO from the Materials Project.", "In that growth, with the Fermi level at the valence-band top, the formation energies, in the order in which the donors would pin it, are −0.12 eV for the O vacancy (2+), 4.12 eV for Ca on O (4+), 4.24 eV for Sr on O (4+), 3.16 eV for interstitial Ca (2+), 5.75 eV for Ca on O (3+, spin 1/2), 2.14 eV for the O vacancy (+, spin 1/2), 6.64 eV for Sr on O (3+, spin 1/2), 4.55 eV for interstitial Sr (2+), 4.26 eV for O on Ca (+, spin 1/2), 8.81 eV for Ca on O (2+), 10.02 eV for Sr on O (2+) and 14.20 eV for Sr on O (+, spin 1/2). Around the O vacancy (2+), its 5 nearest Ca (at first 2.35 to 2.44 Å away) move about 0.2 Å outwards, and its nearest Sr (at first 2.49 Å away) moves about 0.1 Å outwards.", "n-type limit: 0.01 eV, counted from the conduction-band bottom into the gap. With the Fermi level there, the Ca vacancy (2−) costs nothing. This is with chemical potentials, counted from the elements at 0 K, of 0.00 eV for Sr, −0.49 eV for Ca and −5.95 eV for O, in equilibrium with elemental Sr, solid CaO from the Materials Project and solid SrO from the Materials Project.", "In that growth, with the Fermi level at the conduction-band bottom, the formation energies, in the order in which the acceptors would pin it, are −0.02 eV for the Ca vacancy (2−), −0.01 eV for the Sr vacancy (2−), 3.78 eV for O on Ca (4−), 4.59 eV for O on Sr (4−), 2.92 eV for interstitial O (2−), 5.44 eV for O on Sr (3−, spin 1/2), 5.62 eV for O on Ca (3−, spin 1/2), 11.15 eV for Ca on O (4−), 6.40 eV for O on Ca (2−), 6.49 eV for O on Sr (2−), 10.51 eV for Sr on O (3−, spin 1/2), 10.86 eV for Ca on O (3−, spin 1/2), 4.03 eV for the Ca vacancy (−, spin 1/2), 4.04 eV for the Sr vacancy (−, spin 1/2), 9.66 eV for Ca on O (2−), 9.87 eV for Sr on O (2−), 5.02 eV for interstitial O (−, spin 1/2), 10.09 eV for O on Ca (−, spin 1/2), 10.14 eV for O on Sr (−, spin 1/2) and 10.26 eV for Sr on O (−, spin 1/2). Where a defect costs more at a greater charge, by these energies it never takes that charge with the Fermi level in the gap. Around the Ca vacancy (2−), its 6 nearest O (at first 2.42 Å away) move about 0.2 Å outwards.", "HSE06 often falls short in a gap this wide. DD-RSH-CAM, a hybrid whose exact exchange follows the crystal's screening in r²SCAN, puts the band edges 6.9 eV apart, by our DFT code and without spin–orbit coupling. In oxides that is often 0.5 eV or more too wide. With its edges in place of HSE06's, the same defects would give a p-type limit of 1.14 eV and an n-type limit of 0.65 eV. In our tests on four oxides and nitrides, published n-type limits lay within about 0.2 eV of DD-RSH-CAM's, and three p-type ones between the two hybrids'.", "O on Sr (2+), O on Sr (+) and O on Ca (2+) are left out, since each doesn't hold that charge here, and takes electrons from the valence band or from distant atoms. Sr on O (4−) and Ca on O (−) are left out, since each doesn't hold that charge here, and gives electrons to the conduction band or to distant atoms. Whether a defect holds a charge was tested only in PBEsol or r²SCAN, so a state that is left out might be held with the Fermi level between r²SCAN's band edge and HSE06's. Both limits lie beyond r²SCAN's own band edges, so such a state could pin the Fermi level sooner. A hole or an electron in a wide orbital that is made of a band's own states is taken to move with that band's edge from r²SCAN to HSE06. The formation energies above include that change, which is 1.51 eV for Ca on O (2−) and 0.38 eV for Ca on O (3−, spin 1/2).", "A self-trapped hole in the perfect crystal, which isn't counted here, costs nothing with the Fermi level 0.29 eV above the valence-band top, so by this method it pins the Fermi level there first."]}, "run_times": {"this_property": ["Our DFT code, r²SCAN single point (12 atoms, 60 k-points): 9 s on 4 vCPUs (AMD EPYC).", "Our DFT code, HSE06 single point with band energies (12 atoms, 36 k-points, bands at 1 k-point): 34 s on 16 vCPUs (AMD EPYC).", "Our DFT code, r²SCAN single point with band energies (12 atoms, 5×5×5 k-mesh, bands at 4 k-points): 13 s on 4 vCPUs (AMD EPYC).", "Our DFT code, r²SCAN DFPT Γ-point phonons, permittivity and Born charges with their ground state (12 atoms, 60 k-points, further k-points of its own for the field's response): 26 s on 16 vCPUs (AMD EPYC).", "pydefect, finite-size charge corrections, 119 runs: 2 to 4 s each on 4 vCPUs, summing to 5.5 min.", "Our DFT code, r²SCAN DFPT permittivity and Born charges with their ground state (12 atoms, 60 k-points, further k-points of its own for the field's response): 12 s on 16 vCPUs (AMD EPYC).", "Our DFT code, RPA@r²SCAN dielectric matrix at one q-point with its ground state (12 atoms, 3 k-points, 718 empty bands, 150 eV screening cutoff): 13 s on 16 vCPUs (AMD EPYC).", "Our DFT code, DD-RSH-CAM single point (12 atoms, 36 k-points): 33 s on 16 vCPUs (AMD EPYC).", "Our DFT code, DD-RSH-CAM's screened stand-in single point with band energies (12 atoms, 36 k-points, bands at 1 k-point): 40 s on 16 vCPUs (AMD EPYC).", "Its runs, timed or not, include those on the perfect crystal, and any on an element, but not those behind its hull of competing phases."]}}